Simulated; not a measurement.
{"material": "amorphous C₇₈H₂₂ at 2.362 g/cm³", "family": "covalent amorphous films", "design": {"base": "C", "second": "H", "second_percent": 22, "third": null, "third_percent": 0, "fourth": null, "fourth_percent": 0, "packing": 79}, "nominal_atomic_percent": {"C": 78.0, "H": 22.0}, "method": "One cell of this glass, which learned potentials quenched from the melt and DFT then relaxed. One cell's values scatter about the glass's. Springs hindered gas molecules from forming while it was hot, and where there is Si they also hinder any O from bonding to C or H. The density is an input. So fast a quench leaves far more dangling bonds than a real film has, and the composition may really crystallise or unmix. VASP then calculated the cells in r²SCAN+rVV10 at one k-point, without spin. A cell counts as relaxed if no force is over 0.15 eV/Å. A learned potential proposes how the ions follow a strain or a field, and directions in which it slides are pinned. That can leave one cell's modulus a fifth too high. The moduli are Voigt's averages, an upper bound. Neighbours are counted within 0.4 Å of the sum of their covalent radii but not across four-membered rings, and their means are over the atoms other than hydrogen. The mean bond length averages each kind of bond's median, and leaves out bonds to hydrogen. The formation energy is from the elements' crystals and molecules, whose runs had their own cutoff and k-meshes, with no correction. The electrons' responses are plain r²SCAN's. The spectrum is of independent electrons on a finer mesh, with the empty bands raised by HSE06's shift. The index is at 633 nm, from ε∞ in a finite field, with that spectrum's dispersion. A defect's absorption can pull a cell's index below √ε∞.", "check_against_measurements": {"summary": "Against measurements on deposited films, at their measured densities, this method's mean error, and its root-mean-square error in a change, were: Young's modulus 15% high and 31% (9 cases, and 4 with no value); index 31% high and 76% (10 cases, and 7 with no value); dielectric constant κ 4% low and 23% (13 cases, and 1 with no value). Over amorphous materials of all sorts, they were 1% high and 2% for 50 bond lengths, and 1% high and 13% for 53 coordination numbers. The index did no better than predicting no change. No formation energy or thermal conductivity was compared.", "properties": {"Young's modulus": {"bar": "missed, with an error in a change of 31%, against a bar of 22% and 143% for predicting no change", "least_change_taken_as_resolved": "37%"}, "dielectric constant κ": {"bar": "missed, with an error in a change of 23%, against a bar of 15% and 40% for predicting no change", "least_change_taken_as_resolved": "27%"}, "mean bond length": {"bar": "missed, with an error in a change of 2.7% among films, against a bar of 2% and 22% for predicting no change", "least_change_taken_as_resolved": "4%"}, "mean coordination number": {"bar": "missed, with an error in a change of 13% (15% among films), against a bar of 10% and 69% for predicting no change", "least_change_taken_as_resolved": "17%"}}, "failed": {"refractive index": "an error in a change of 76%, against a bar of 3.5% and 18% for predicting no change"}}, "atoms_in_the_cell": {"C": 93, "H": 26}, "density_g_per_cm3": 2.362, "youngs_modulus_gpa": 315.54, "mean_coordination": 3.419, "mean_bond_length_angstrom": 1.495, "formation_energy_ev_per_atom": 0.42, "pressure_gpa": 5.601, "bulk_modulus_gpa": 186.651, "shear_modulus_gpa": 129.506, "failures": [], "structure_from_the_learned_potential": {"cubic_cell_side_angstrom": 9.298, "positions_angstrom": {"C": [[4.28, 1.997, 2.594], [2.867, 3.09, 7.797], [7.721, 5.288, 4.645], [8.347, 1.141, 1.57], [5.6, 3.007, 4.859], [4.074, 8.908, 0.37], [6.049, 1.136, 7.97], [4.331, 3.411, 0.21], [3.025, 0.094, 1.328], [4.585, 8.943, 6.149], [6.87, 2.834, 0.717], [5.969, 3.467, 3.58], [9.06, 8.497, 4.885], [2.317, 5.49, 8.207], [4.8, 1.851, 4.973], [0.855, 6.253, 4.746], [6.085, 8.656, 6.019], [7.574, 3.578, 8.934], [0.339, 3.844, 5.064], [7.508, 7.399, 0.65], [6.082, 3.707, 6.076], [2.202, 4.072, 8.687], [4.082, 6.569, 6.869], [8.399, 3.289, 5.814], [7.008, 5.316, 2.098], [8.195, 9.137, 7.407], [6.617, 6.918, 8.566], [7.008, 6.556, 7.173], [2.84, 1.569, 6.022], [1.331, 7.24, 2.176], [0.303, 1.506, 4.168], [1.871, 1.889, 2.396], [1.497, 3.21, 2.931], [0.834, 7.649, 4.963], [5.528, 3.531, 1.114], [7.119, 6.736, 4.672], [7.403, 4.42, 5.934], [4.089, 2.661, 8.299], [8.251, 3.268, 2.949], [5.445, 8.687, 0.306], [8.932, 7.803, 0.267], [3.758, 9.25, 3.767], [0.632, 8.322, 1.373], [1.628, 3.803, 5.86], [8.759, 9.187, 8.834], [4.298, 1.276, 3.795], [3.498, 8.338, 8.543], [7.993, 2.468, 8.191], [5.765, 8.107, 8.295], [6.711, 8.7, 1.041], [2.227, 5.788, 4.709], [1.663, 8.997, 0.489], [6.718, 9.054, 4.678], [6.609, 9.144, 7.376], [7.804, 8.062, 4.577], [6.302, 7.066, 5.97], [4.094, 5.534, 2.977], [7.687, 5.279, 7.153], [2.531, 7.415, 2.787], [7.195, 4.74, 8.443], [6.995, 1.603, 9.013], [4.009, 7.127, 4.758], [7.23, 4.393, 3.327], [9.212, 5.256, 4.728], [2.312, 2.704, 6.569], [4.872, 5.894, 1.978], [9.154, 0.675, 5.186], [4.906, 6.406, 5.676], [7.679, 6.433, 1.808], [4.273, 1.156, 6.306], [5.22, 2.998, 2.465], [0.97, 0.847, 3.037], [0.253, 2.985, 3.791], [9.237, 0.16, 2.22], [0.324, 6.581, 9.068], [2.467, 4.939, 5.833], [7.675, 0.519, 0.45], [8.656, 0.96, 6.493], [1.624, 6.621, 8.716], [3.051, 1.524, 1.835], [2.097, 8.068, 8.598], [3.217, 4.179, 0.461], [3.11, 5.626, 7.027], [0.8, 0.702, 9.021], [7.891, 2.428, 1.859], [4.4, 7.903, 7.517], [5.836, 5.085, 1.202], [3.212, 8.646, 2.635], [4.861, 1.68, 7.588], [8.466, 2.269, 6.915], [3.946, 8.463, 4.93], [3.171, 6.432, 3.748], [6.098, 5.531, 9.036]], "H": [[7.9, 2.669, 5.066], [7.035, 0.785, 4.594], [6.367, 6.768, 3.88], [5.973, 8.856, 3.912], [6.605, 8.832, 2.111], [0.603, 1.62, 0.277], [0.861, 6.277, 2.284], [2.296, 3.619, 3.557], [1.778, 8.069, 5.284], [8.584, 8.907, 2.897], [1.618, 8.427, 7.677], [2.375, 1.148, 5.151], [8.788, 5.39, 7.185], [1.193, 3.778, 9.004], [8.428, 6.769, 2.507], [1.306, 3.939, 2.144], [1.24, 0.991, 8.074], [3.073, 4.826, 1.292], [5.02, 5.396, 5.33], [5.17, 5.332, 8.492], [9.101, 5.644, 9.17], [5.293, 4.294, 6.535], [6.272, 2.959, 6.826], [1.596, 0.062, 3.435], [8.511, 8.184, 6.983], [4.049, 4.521, 3.365]]}}, "structure_relaxed_by_dft": {"cubic_cell_side_angstrom": 9.298, "positions_angstrom": {"C": [[4.286, 1.988, 2.596], [2.879, 3.11, 7.789], [7.724, 5.283, 4.65], [8.327, 1.128, 1.584], [5.579, 3.019, 4.872], [4.067, 8.881, 0.371], [6.041, 1.142, 7.991], [4.319, 3.427, 0.23], [3.025, 0.084, 1.329], [4.593, 8.941, 6.16], [6.856, 2.832, 0.725], [5.975, 3.468, 3.597], [9.058, 8.501, 4.889], [2.305, 5.499, 8.16], [4.78, 1.855, 4.987], [0.85, 6.257, 4.77], [6.1, 8.677, 6.021], [7.549, 3.578, 8.933], [0.347, 3.843, 5.062], [7.521, 7.392, 0.656], [6.069, 3.709, 6.091], [2.204, 4.088, 8.685], [4.105, 6.571, 6.858], [8.399, 3.288, 5.823], [7.032, 5.307, 2.105], [8.184, 9.141, 7.411], [6.644, 6.935, 8.593], [7.027, 6.567, 7.187], [2.799, 1.531, 6.049], [1.337, 7.23, 2.188], [0.288, 1.518, 4.163], [1.88, 1.879, 2.396], [1.513, 3.213, 2.916], [0.831, 7.654, 4.984], [5.525, 3.54, 1.129], [7.131, 6.736, 4.665], [7.388, 4.42, 5.936], [4.094, 2.683, 8.299], [8.267, 3.273, 2.963], [5.442, 8.652, 0.327], [8.941, 7.81, 0.275], [3.734, 9.242, 3.778], [0.638, 8.319, 1.379], [1.649, 3.792, 5.844], [8.756, 9.191, 8.838], [4.267, 1.278, 3.813], [3.505, 8.338, 8.534], [7.984, 2.463, 8.205], [5.779, 8.121, 8.288], [6.709, 8.679, 1.061], [2.216, 5.773, 4.695], [1.666, 8.997, 0.489], [6.699, 9.063, 4.667], [6.615, 9.161, 7.384], [7.801, 8.067, 4.542], [6.339, 7.08, 5.982], [4.082, 5.495, 2.942], [7.692, 5.276, 7.147], [2.545, 7.399, 2.79], [7.183, 4.745, 8.44], [6.994, 1.599, 9.037], [4.073, 7.12, 4.742], [7.234, 4.389, 3.342], [9.213, 5.252, 4.741], [2.3, 2.689, 6.572], [4.888, 5.962, 1.99], [9.154, 0.677, 5.192], [4.947, 6.407, 5.67], [7.699, 6.426, 1.815], [4.264, 1.154, 6.309], [5.229, 2.987, 2.477], [0.964, 0.84, 3.028], [0.273, 2.992, 3.787], [9.237, 0.148, 2.227], [0.328, 6.596, 9.052], [2.48, 4.922, 5.818], [7.664, 0.505, 0.464], [8.665, 0.959, 6.492], [1.616, 6.644, 8.664], [3.06, 1.522, 1.818], [2.095, 8.082, 8.578], [3.203, 4.192, 0.471], [3.118, 5.623, 7.011], [0.799, 0.714, 9.031], [7.884, 2.414, 1.874], [4.417, 7.916, 7.504], [5.84, 5.094, 1.229], [3.207, 8.637, 2.643], [4.859, 1.683, 7.601], [8.467, 2.271, 6.925], [3.957, 8.448, 4.942], [3.203, 6.413, 3.756], [6.108, 5.547, 9.059]], "H": [[7.916, 2.663, 5.067], [7.002, 0.799, 4.552], [6.354, 6.744, 3.89], [5.947, 8.846, 3.907], [6.603, 8.798, 2.135], [0.618, 1.638, 0.282], [0.842, 6.277, 2.319], [2.308, 3.68, 3.508], [1.788, 8.091, 5.249], [8.577, 8.891, 2.909], [1.619, 8.458, 7.654], [2.346, 1.093, 5.178], [8.8, 5.39, 7.134], [1.197, 3.768, 8.991], [8.452, 6.769, 2.507], [1.295, 3.909, 2.094], [1.246, 0.996, 8.08], [3.058, 4.872, 1.282], [5.075, 5.396, 5.317], [5.162, 5.38, 8.527], [9.117, 5.648, 9.162], [5.288, 4.291, 6.578], [6.281, 2.949, 6.825], [1.59, 0.071, 3.451], [8.477, 8.175, 6.983], [3.898, 4.451, 3.17]]}}, "run_times": ["melt and quenches on learned NEPs in LAMMPS, and an anneal on PET-MAD-S 1.6, 6 runs (118 to 119 atoms): 8,725 to 8,831 s each on 4 vCPUs (AMD EPYC).", "r²SCAN+rVV10 relaxation in VASP, 6 runs (118 to 119 atoms): 269 to 515 s each on 16 vCPUs (AMD EPYC, Intel Xeon).", "r²SCAN response to a field in VASP, with no result, 2 runs: 39 to 5,565 s each on 16 vCPUs (AMD EPYC, Intel Xeon).", "r²SCAN+rVV10 elastic constants in VASP, 6 runs (118 to 119 atoms): 568 to 1,005 s each on 16 vCPUs (AMD EPYC, Intel Xeon).", "HSE06 levels in VASP, 4 runs (118 atoms): 60 to 506 s each on 16 vCPUs (AMD EPYC).", "r²SCAN optical spectrum in VASP, 4 runs (118 atoms): 267 to 512 s each on 16 vCPUs (AMD EPYC).", "r²SCAN response to a field in VASP, 2 runs (118 atoms): 1,369 to 1,785 s each on 16 vCPUs (AMD EPYC, Intel Xeon).", "r²SCAN+rVV10 force constants in VASP (118 atoms): 422 s on 16 vCPUs (Intel Xeon).", "a step, with no result: 9,843 s on 16 vCPUs (AMD EPYC)."]}